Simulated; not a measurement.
{"series": "recombinative desorption, as the cover of the other sites changes (reaction: Cl* + H* → HCl(g); crystal: Si; face: (001)-2×1; strain: strained by −3.0% in its plane; at the two atoms of one dimer (Si–Cl and Si–H))", "what_changes": "the cover of the other sites", "about": "These values are gathered from the members' own records, and the series may have further members that aren't given here. A pair of members is compared in the methods that have both. The methods disagree on it if two put it in opposite orders, each by more than any stated margin, and it's otherwise too close to tell if one is within that margin. Signs are counted likewise. A percentage is null where the mean size is within the margin. Agreement between methods doesn't show that they're right.", "quantities": [{"quantity": "the largest rise on the whole way from the reactants to the products, any desorption included, in eV", "methods_and_checks": [{"for": ["H"], "about": "Plane-wave PAW DFT on slabs in the DFT code, with no zero-point terms. A learned potential proposed the structures, r²SCAN+rVV10 converged them, and any other method is a single point on those. This sort of step missed our check against measurements. Against 6 measured barriers to the desorption of H₂ from Si, Ge and diamond, and of HCl and HBr from Ge, with zero-point terms added and the lowest of our mechanisms for each, r²SCAN+rVV10 was off by 0.33 eV on average (15% of their mean size), and too high in 4. On the same structures the error was 0.34 eV (15%) in HSE06-D3(BJ), 0.43 eV (19%) in rev-vdW-DF2, 0.49 eV (21%) in RPBE. Of 8 differences over 0.3 eV between those cases, r²SCAN+rVV10 had the right sign in 8, and was off by 0.63 eV (39%) on average. Most of the references rest on desorption peaks with an assumed prefactor, and are uncertain by about 15%. The largest misses, on diamond, are each for one mechanism. RPBE has no dispersion term, so can put a state that dispersion binds, as it does a large adsorbed molecule, far too high. The methods' agreement is therefore also counted without it. A value “on a cluster” is a hybrid's on the slab, corrected to the named method on a cluster that is cut from it, and so isn't independent of that hybrid's."}, {"for": ["none"], "about": "Plane-wave PAW DFT on slabs in the DFT code, with no zero-point terms. A learned potential proposed the structures, r²SCAN+rVV10 converged them, and any other method is a single point on those. This sort of step missed our check against measurements. Against 6 measured barriers to the desorption of H₂ from Si, Ge and diamond, and of HCl and HBr from Ge, with zero-point terms added and the lowest of our mechanisms for each, r²SCAN+rVV10 was off by 0.33 eV on average (15% of their mean size), and too high in 4. On the same structures the error was 0.34 eV (15%) in HSE06-D3(BJ), 0.43 eV (19%) in rev-vdW-DF2, 0.49 eV (21%) in RPBE. Of 8 differences over 0.3 eV between those cases, r²SCAN+rVV10 had the right sign in 8, and was off by 0.63 eV (39%) on average. Most of the references rest on desorption peaks with an assumed prefactor, and are uncertain by about 15%. The largest misses, on diamond, are each for one mechanism. RPBE has no dispersion term, so can put a state that dispersion binds, as it does a large adsorbed molecule, far too high. The methods' agreement is therefore also counted without it."}], "members": [{"member": "H", "note": "Its own record lists a doubt.", "r²SCAN+rVV10": 3.05, "CCSD(T) on a cluster": 3.05, "HSE06-D3(BJ)": 3.02, "rev-vdW-DF2": 2.79, "RPBE": 2.49, "ωB97M-V": 3.14}, {"member": "none", "note": "No saddle was found.", "r²SCAN+rVV10": 2.85, "HSE06-D3(BJ)": 2.79, "rev-vdW-DF2": 2.59, "RPBE": 2.22}], "agreement": {"margin": 0.03, "all methods but CCSD(T) on a cluster and RPBE": {"on_each_member's_sign": {"agree": 2, "disagree": 0}, "on_each_pair's_order": {"agree": 1, "disagree": 0}}, "all methods": {"on_each_member's_sign": {"agree": 2, "disagree": 0}, "on_each_pair's_order": {"agree": 1, "disagree": 0}}, "HSE06-D3(BJ) against r²SCAN+rVV10": {"on_each_member's_sign": {"agree": 2, "disagree": 0}, "on_each_pair's_order": {"agree": 1, "disagree": 0}, "mean_difference": -0.045, "mean_absolute_difference_as_percent_of_the_mean_size": 1.5, "mean_absolute_difference_in_changes_between_members_as_percent_of_their_mean_size": 15.0}, "rev-vdW-DF2 against r²SCAN+rVV10": {"on_each_member's_sign": {"agree": 2, "disagree": 0}, "on_each_pair's_order": {"agree": 1, "disagree": 0}, "mean_difference": -0.26, "mean_absolute_difference_as_percent_of_the_mean_size": 8.8, "mean_absolute_difference_in_changes_between_members_as_percent_of_their_mean_size": 0.0}, "RPBE against r²SCAN+rVV10": {"on_each_member's_sign": {"agree": 2, "disagree": 0}, "on_each_pair's_order": {"agree": 1, "disagree": 0}, "mean_difference": -0.595, "mean_absolute_difference_as_percent_of_the_mean_size": 20.2, "mean_absolute_difference_in_changes_between_members_as_percent_of_their_mean_size": 35.0}}}, {"quantity": "the reaction energy, in eV", "methods_and_checks": [{"for": ["H"], "about": "Plane-wave PAW DFT on slabs in the DFT code, with no zero-point terms. A learned potential proposed the structures, r²SCAN+rVV10 converged them, and any other method is a single point on those. This sort of step missed our check against measurements. Against 6 measured barriers to the desorption of H₂ from Si, Ge and diamond, and of HCl and HBr from Ge, with zero-point terms added and the lowest of our mechanisms for each, r²SCAN+rVV10 was off by 0.33 eV on average (15% of their mean size), and too high in 4. On the same structures the error was 0.34 eV (15%) in HSE06-D3(BJ), 0.43 eV (19%) in rev-vdW-DF2, 0.49 eV (21%) in RPBE. Of 8 differences over 0.3 eV between those cases, r²SCAN+rVV10 had the right sign in 8, and was off by 0.63 eV (39%) on average. Most of the references rest on desorption peaks with an assumed prefactor, and are uncertain by about 15%. The largest misses, on diamond, are each for one mechanism. RPBE has no dispersion term, so can put a state that dispersion binds, as it does a large adsorbed molecule, far too high. The methods' agreement is therefore also counted without it. A value “on a cluster” is a hybrid's on the slab, corrected to the named method on a cluster that is cut from it, and so isn't independent of that hybrid's."}, {"for": ["none"], "about": "Plane-wave PAW DFT on slabs in the DFT code, with no zero-point terms. A learned potential proposed the structures, r²SCAN+rVV10 converged them, and any other method is a single point on those. This sort of step missed our check against measurements. Against 6 measured barriers to the desorption of H₂ from Si, Ge and diamond, and of HCl and HBr from Ge, with zero-point terms added and the lowest of our mechanisms for each, r²SCAN+rVV10 was off by 0.33 eV on average (15% of their mean size), and too high in 4. On the same structures the error was 0.34 eV (15%) in HSE06-D3(BJ), 0.43 eV (19%) in rev-vdW-DF2, 0.49 eV (21%) in RPBE. Of 8 differences over 0.3 eV between those cases, r²SCAN+rVV10 had the right sign in 8, and was off by 0.63 eV (39%) on average. Most of the references rest on desorption peaks with an assumed prefactor, and are uncertain by about 15%. The largest misses, on diamond, are each for one mechanism. RPBE has no dispersion term, so can put a state that dispersion binds, as it does a large adsorbed molecule, far too high. The methods' agreement is therefore also counted without it."}], "members": [{"member": "H", "note": "Its own record lists a doubt.", "r²SCAN+rVV10": 3.05, "CCSD(T) on a cluster": 3.05, "HSE06-D3(BJ)": 3.02, "rev-vdW-DF2": 2.79, "RPBE": 2.44, "ωB97M-V": 3.14}, {"member": "none", "r²SCAN+rVV10": 2.85, "HSE06-D3(BJ)": 2.79, "rev-vdW-DF2": 2.59, "RPBE": 2.22}], "agreement": {"margin": 0.03, "all methods but CCSD(T) on a cluster and RPBE": {"on_each_member's_sign": {"agree": 2, "disagree": 0}, "on_each_pair's_order": {"agree": 1, "disagree": 0}}, "all methods": {"on_each_member's_sign": {"agree": 2, "disagree": 0}, "on_each_pair's_order": {"agree": 1, "disagree": 0}}, "HSE06-D3(BJ) against r²SCAN+rVV10": {"on_each_member's_sign": {"agree": 2, "disagree": 0}, "on_each_pair's_order": {"agree": 1, "disagree": 0}, "mean_difference": -0.045, "mean_absolute_difference_as_percent_of_the_mean_size": 1.5, "mean_absolute_difference_in_changes_between_members_as_percent_of_their_mean_size": 15.0}, "rev-vdW-DF2 against r²SCAN+rVV10": {"on_each_member's_sign": {"agree": 2, "disagree": 0}, "on_each_pair's_order": {"agree": 1, "disagree": 0}, "mean_difference": -0.26, "mean_absolute_difference_as_percent_of_the_mean_size": 8.8, "mean_absolute_difference_in_changes_between_members_as_percent_of_their_mean_size": 0.0}, "RPBE against r²SCAN+rVV10": {"on_each_member's_sign": {"agree": 2, "disagree": 0}, "on_each_pair's_order": {"agree": 1, "disagree": 0}, "mean_difference": -0.62, "mean_absolute_difference_as_percent_of_the_mean_size": 21.0, "mean_absolute_difference_in_changes_between_members_as_percent_of_their_mean_size": 10.0}}}]}